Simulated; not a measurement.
{"formula": "GeI2", "space_group": "P6_3mc", "property": "lattice thermal conductivity", "of": {"temperature_K": 300}, "method": {"name": "the phonons' Boltzmann equation with three-phonon, four-phonon and isotope scattering, and wave-like tunnelling between branches, on forces from r²SCAN+rVV10", "program": "The DFT code, phono3py 4.13 and FourPhonon 1.3, with our own scripts for the force constants", "known_error": "In our tests near 300 K, some in PBEsol, crystals that were too anharmonic for this method or had imaginary modes came out at 0.3 to 4 times the measured value."}, "notes": ["An element's sites are numbered in the order in which the structure lists them.", "Wavevectors q are in the reciprocal axes of the conventional cell.", "The values leave out spin–orbit coupling.", "The remaining notes are on the crystal's structure and ground state.", "The gap of a halide in r²SCAN+rVV10 is typically 25 to 35% too narrow, by our tests.", "With spin–orbit coupling a gap in r²SCAN+rVV10 is usually too narrow, so it needn't be nearer the real one than the gap without."], "caution": "Some of these results are doubtful; see the notes after them.", "structure": {"cell": {"a": 4.22, "c": 13.831}, "sites": [["Ge", "2b", "1/3", "2/3", 0], ["I", "2a", 0, 0, 0.1265], ["I", "2b", "1/3", "2/3", 0.3735]], "relaxed_in": "r²SCAN+rVV10", "starting_structure": "a calculated one from the Materials Cloud three-dimensional crystals database, as copied in the data set Massive Atomic Diversity"}, "values": {"conductivity_W_per_m_K": null}, "ground_state": {"method": "r²SCAN+rVV10", "program": "dft", "energy_above_hull_meV_per_atom": 0, "magnetic_order": "none"}, "notes_on_the_results": {"notes": ["The conductivity isn't settled, since at 300 K the calculated widths of its phonons are on average 14.0% of their frequencies, and we trust this perturbation theory only up to 8%. The fitted force constants give no imaginary phonon.", "The solution itself came to 1.06 W/(m K), as a mean over directions. That and the figures below may be far off, and count as no values. In our tests, crystals that were too anharmonic mostly came out at 0.4 to 0.9 times their measured conductivities, but CuI at 4 times. The force constants were fitted to the forces in 124 randomly displaced supercells, with Born charges found by perturbation theory with r²SCAN.", "By direction, the solution came to 1.40 W/(m K) in the plane of a and b, and 0.38 along c. Across weak bonds the value is the least sure: in three layered crystals, other random supercells moved it by 11 to 24%, and the ratio of the best direction to the worst by up to 37%.", "The heat capacity is 1.15 MJ/(m³ K). In displacements as large as classical thermal motion's, the cubic forces are 23% of the harmonic ones. The strongest bonds set that figure, which says little of a loosely held atom. Over all the modes, most of which carry little heat, the phonons' widths are on average 14.0% of their frequencies. Four-phonon collisions make 15% of the scattering of those that carry the heat.", "Half of the heat is carried by phonons below 34 cm⁻¹, and nine tenths below 105, in a spectrum that reaches 187. Half is carried by free paths of over 12 nm, in modes that hold 3.4% of the heat capacity. Half is carried by phonons that are faster than 1.5 km/s, and half by those that live longer than 7.5 ps. These medians follow whichever modes still carry the heat, so more scattering can raise them. Those figures are of the mean over directions. In the worst one, half of the heat is carried by modes that hold 0.34% of the heat capacity, and the carriers' velocities have a median component that way of 1.1 km/s, and their lifetimes a median of 13 ps. In the best, those are 2.1%, 1.3 km/s and 7.4 ps.", "By frequency, in steps of 20 cm⁻¹ from zero, the shares of the heat are 23, 42, 16, 4, 3, 4 and 5%, with 2% above 140. By branch, counted from the lowest at each wavevector, the first 6 carry 17, 16, 17, 10, 13 and 8%, and the other 12 together 19%.", "These are the 8 modes with the largest shares of the heat on this mesh of 1,805 wavevectors, each with its number of equivalent wavevectors, its frequency, speed and lifetime, and their joint share: branch 3 at q = (1/19, 0, 1/5), ×12, 16 cm⁻¹, 2.5 km/s, 21 ps, 2.9%; branch 3 at q = (1/19, 0, 0), ×6, 14 cm⁻¹, 2.8 km/s, 23 ps, 2.3%; branch 16 at q = (1/19, 0, 1/5), ×12, 126 cm⁻¹, 12 km/s, 0.95 ps, 1.9%; branch 2 at q = (1/19, 0, 1/5), ×12, 10 cm⁻¹, 1.5 km/s, 28 ps, 1.5%; branch 5 at q = (2/19, 1/19, 1/5), ×24, 36 cm⁻¹, 2.3 km/s, 8.4 ps, 1.4%; branch 1 at q = (1/19, 0, 1/5), ×12, 10 cm⁻¹, 1.4 km/s, 30 ps, 1.4%; branch 1 at q = (1/19, 0, 0), ×6, 6 cm⁻¹, 1.3 km/s, 58 ps, 1.4%; branch 2 at q = (1/19, 0, 0), ×6, 8 cm⁻¹, 1.7 km/s, 37 ps, 1.3%. The modes nearest Γ also stand for the longer waves that the mesh misses, so their shares, and those of the lowest frequencies, depend on the mesh. The four-phonon rates are sampled at random, so the lifetime and share of a mode that is scattered mostly that way can be far off.", "It would be 20% higher without four-phonon scattering, the same with one isotope of each element, and 1% lower by relaxation times, which treat every collision as resisting the flow. Tunnelling between modes gives 14% of it, or 0.15 W/(m K), which is left out of the shares of the heat above. Our own correction for the longest sound waves, which phono3py's mesh samples poorly, gives 5% of the conductivity. In grains of 100 nm, whose walls scatter every phonon, it is 0.93 W/(m K), or 88% as much. That includes 0.15 W/(m K) of tunnelling, which was calculated again with the walls' scattering added to the modes' widths. Of the heat in those grains, tunnelling aside, half is carried below 36 cm⁻¹ and nine tenths below 112, and the lowest three branches carry 47%. With tunnelling, the conductivity within such a grain is 1.24 W/(m K) along a, 1.24 along b and 0.31 along c. Tunnelling isn't calculated again for the mean values without four-phonon scattering and with one isotope of each element, but is held at 0.15 W/(m K).", "By the fitted force constants, the lowest optical mode at Γ is 17 cm⁻¹, moving the atoms mostly perpendicular to c, with 71% of its kinetic energy on I (36% on I2 and 35% on I1) and 29% on Ge; and the lowest mode of the waves that double the cell, at A, is 12 cm⁻¹, moving the atoms mostly perpendicular to c, with 74% of its kinetic energy on I (37% on I2 and 37% on I1) and 26% on Ge. Under 40 cm⁻¹ the fit can be off by tens of cm⁻¹, and can hide a weak instability. A mode can be low because its atoms are heavy, so these shares needn't show which atom is held most loosely.", "At 300 K its phonons are strongly damped. Heat then also shifts their frequencies, which is left out, and can change the value by a third or more.", "A separate calculation of its harmonic spectrum, by frozen waves, found no imaginary mode at its own wavevectors."]}, "run_times": {"this_property": ["Drawing of randomly displaced supercells: 1 s on 4 vCPUs (AMD EPYC).", "r²SCAN+rVV10 single point, 34 runs: from 14 s (18 atoms, 6 k-points) to 38 s (18 atoms, 16 k-points) on 4 vCPUs (Intel Xeon), summing to 15 min.", "r²SCAN+rVV10 single point, 94 runs: from 9 s (24 atoms, 12 k-points) to 36 s (30 atoms, 12 k-points) on 16 vCPUs, summing to 25 min.", "r²SCAN DFPT permittivity and Born charges with their ground state (6 atoms, 98 k-points, further k-points of its own for the field's response): 43 s on 4 vCPUs (Intel Xeon).", "phono3py and FourPhonon, phonon Boltzmann transport with three-phonon scattering and randomly sampled four-phonon processes, after a fit of force constants to given forces (6 atoms, 1,805 three-phonon q-points): 2.7 min on 16 vCPUs (Intel Xeon).", "Together these used 8.3 vCPU-hours."]}}